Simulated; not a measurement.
{"formula": "Y4Pd15In", "space_group": "P4/mmm", "property": "relaxed structure and formation energy", "method": {"name": "r²SCAN", "program": "dft", "known_error": "On alloys and other crystals with few anions or none in our tests, it missed measured formation enthalpies by 0.05 eV per atom and volumes by 1.5% on average. Its competing phases and elements may have used any of our builds. Put on one zero, their energies agreed within 0.13 meV per atom in nine of ten, but about one magnetic run in fifty ended in another state."}, "notes": ["A learned potential took the relaxation's first steps, and DFT finished it. No distortion of lower symmetry was looked for, except any that an order of spins or orbitals brings, so the crystal may be unstable against one.", "The hull is built from a list of measured and predicted phases of these elements, in the same method. Most of those were relaxed by a learned potential and then loosely by DFT, which in a few left the potential's cell as it was.", "In our tests the cohesive energies of 22 transition metals missed by 0.4 eV per atom on average, and a compound carries its elements' errors in proportion.", "The states at the Fermi level are averaged over about 0.1 eV.", "A label such as Y1 counts that element's sites, in the structure's order.", "The formation energy is relative to hcp Y (ferromagnetic in r²SCAN, unlike the real metal; the moments lower that metal by about 40 meV per Y atom), fcc Pd (ferromagnetic in r²SCAN, unlike the real metal; the moments lower that metal by about 10 meV per Pd atom) and tetragonal In.", "Our list of phases has no other structure of this formula, so none was compared."], "structure": {"cell": {"a": 4.085, "c": 20.303}, "sites": [["Y", "2g", 0, 0, 0.1962], ["Y", "2g", 0, 0, 0.3991], ["Pd", "1c", 0.5, 0.5, 0], ["Pd", "2e", 0, 0.5, 0.5], ["Pd", "2h", 0.5, 0.5, 0.197], ["Pd", "2h", 0.5, 0.5, 0.3986], ["Pd", "4i", 0, 0.5, 0.0953], ["Pd", "4i", 0, 0.5, 0.298], ["In", "1a", 0, 0, 0]], "relaxed_in": "r²SCAN", "before_relaxation": {"source": "a guess, made by putting other elements into another crystal's structure, and relaxing or resizing it with learned potentials", "space_group": "P4/mmm", "cell": {"a": 4.083, "c": 20.337}, "sites": [["Y", "2g", 0, 0, 0.1965], ["Y", "2g", 0, 0, 0.399], ["Pd", "1c", 0.5, 0.5, 0], ["Pd", "2e", 0, 0.5, 0.5], ["Pd", "2h", 0.5, 0.5, 0.1975], ["Pd", "2h", 0.5, 0.5, 0.3992], ["Pd", "4i", 0, 0.5, 0.0959], ["Pd", "4i", 0, 0.5, 0.2984], ["In", "1a", 0, 0, 0]]}}, "values": {"formation_energy_eV_per_atom": -0.8, "energy_above_hull_meV_per_atom": 7, "cohesive_energy_eV_per_atom": 4.82, "band_gap_eV": 0.0, "states_at_fermi_level_per_eV_per_atom": 0.46, "unenhanced_sommerfeld_coefficient_mJ_per_K2_per_mol_of_atoms": 1.09, "density_g_per_cm3": 10.13, "volume_Å3_per_atom": 16.94, "magnetic_order": "none", "dimensions_of_bonding": 3, "is_polar": false, "nearest_neighbours_Å": {"Pd–In": 2.81, "Pd–Pd": 2.81, "Y–Pd": 2.89}, "neighbours": {"Y1 and Y2": "12 Pd at 2.89 to 2.91 Å [cuboctahedron]", "Pd1": "8 Pd at 2.81 Å and 4 In at 2.89 Å [cuboctahedron]", "Pd2, Pd3, Pd4 and Pd6": "8 Pd at 2.89 to 2.90 Å and 4 Y at 2.89 to 2.91 Å [cuboctahedron]", "Pd5": "8 Pd (2 at 2.81, 4 at 2.89 and 2 at 2.90 Å), 2 In at 2.81 Å and 2 Y at 2.89 Å [cuboctahedron]", "In": "12 Pd (8 at 2.81 and 4 at 2.89 Å) [cuboctahedron]"}, "shortest_distances_of_other_pairs_Å": {"Y–In": 3.98}, "lowest_mixture_of_other_formulas": [{"formula": "YPd3", "space_group": "Pm-3m", "share_of_atoms": 0.8, "formation_energy_eV_per_atom": -0.883, "structure_is_from": "the Materials Project"}, {"formula": "Pd3In", "space_group": "I4/mmm", "share_of_atoms": 0.2, "formation_energy_eV_per_atom": -0.503, "structure_is_from": "the Materials Project"}], "energy_above_that_mixture_meV_per_atom": 7}, "notes_on_the_results": {"notes": ["The relaxed crystal is itself among the listed phases, one built by analogy with a form of Y₄Pd₁₅Tl.", "No lower state came from starting with parallel spins."]}, "run_times": {"relaxation_and_ground_state": ["The learned potential PET-MAD, first guess at the structure, which DFT may not use (20 atoms): 22 s on 4 vCPUs (AMD EPYC).", "r²SCAN single point, 4 runs (20 atoms): from 25 s (98 k-points, light settings) to 65 s (98 k-points, spin-polarised, light settings) on 4 vCPUs (Intel Xeon), summing to 3.3 min.", "r²SCAN single point (20 atoms, 676 k-points): 33 s on 16 vCPUs (Intel Xeon).", "r²SCAN relaxation (20 atoms, 128 k-points, 4 steps): 23 s on 16 vCPUs (Intel Xeon).", "r²SCAN single point with band energies (20 atoms, 128 k-points, bands at 96 k-points): 77 s on 16 vCPUs (Intel Xeon).", "Together these used 50 vCPU-minutes."]}}